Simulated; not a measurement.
{"formula": "BaFe4O7", "space_group": "P6_3/m", "property": "magnetic ordering temperature, exchange couplings and magnons", "method": {"name": "r²SCAN linear response, with a classical Monte Carlo", "program": "The DFT code and UppASD 6.0.2", "known_error": "On insulators it came within a fifth of the measured ordering temperature for 10 of 16 in our first test, but within a quarter for only 3 of 11 in a second, where it gave 0.5 to 5 times the measured one."}, "notes": ["The spins are turned slightly, with all the electrons free to relax, and the energy is mapped on E = −Σ J e·e over pairs of unit vectors, so a positive J favours parallel spins.", "The magnons are from linear spin-wave theory without anisotropy.", "The response is on a k-mesh of 108 points, with 252 empty bands and a smearing of 0.05 eV.", "The response leaves out the U with which the crystal was relaxed.", "The Curie–Weiss temperature is much rougher than an ordering temperature, and can have the wrong sign where couplings compete.", "A coupling's neighbours are the number of such pairs that an atom of its first site has, on average.", "With the same couplings, quantum spins S would have mean-field and Curie–Weiss temperatures (S + 1)/S times as large as these classical ones.", "For Cr, Mn, Fe and Ni, r²SCAN's couplings are about 1.1 to 1.7 times too strong (judging by Alaei et al., arXiv:2504.15764). Classical spins order too low, which partly hides that in the temperature.", "An element's sites are numbered as they come in the structure.", "The remaining notes are on the crystal's structure and ground state.", "In our tests on oxides, the gap in r²SCAN with a U missed measured ones by 0.5 eV on average, and was about as often too wide as too narrow.", "r²SCAN+U can choose the wrong magnetic order, or give one to a crystal that really has none."], "values": {"neel_temperature_K": 979, "mean_field_temperature_K": 1360, "curie_weiss_temperature_K": -1280, "model_keeps_the_order": true, "magnon_bandwidth_meV": 178, "fastest_magnon_speed_km_per_s": 41, "mean_spins_with_what_they_induce_μB": {"Fe1": 4.55, "Fe2": 4.68}, "chief_couplings": [{"pair": "Fe2–Fe2", "distance_Å": 2.99, "neighbours": 3, "spins": "parallel", "J_meV": 3.0}, {"pair": "Fe1–Fe1", "distance_Å": 3.2, "neighbours": 1, "spins": "parallel", "J_meV": -7.3}, {"pair": "Fe1–Fe1", "distance_Å": 3.72, "neighbours": 1, "spins": "opposed", "J_meV": -122.1}, {"pair": "Fe1–Fe1", "distance_Å": 6.07, "neighbours": 3, "spins": "parallel", "J_meV": 3.8}, {"pair": "Fe1–Fe1", "distance_Å": 6.07, "neighbours": 3, "spins": "parallel", "J_meV": -2.3}, {"pair": "Fe1–Fe2", "distance_Å": 3.33, "neighbours": 3, "spins": "opposed", "J_meV": -49.9}, {"pair": "Fe1–Fe2", "distance_Å": 3.44, "neighbours": 3, "spins": "opposed", "J_meV": -40.9}]}, "measured": ["Measured on BaFe4O7 (phase not stated): Néel temperature 945 K (Mossbauer spectroscopy)."], "structure": {"cell": {"a": 5.163, "c": 13.835}, "sites": [["Ba", "2c", "1/3", "2/3", 0.25], ["Fe", "4e", 0, 0, 0.1156], ["Fe", "4f", "1/3", "2/3", 0.5083], ["O", "2a", 0, 0, 0.25], ["O", "12i", 0.0093, 0.3556, 0.0818]], "relaxed_in": "r²SCAN+U (U = 2.5 eV on Fe)", "starting_structure": "a measured one from the Crystallography Open Database"}, "ground_state": {"method": "r²SCAN+U", "program": "dft", "energy_above_hull_meV_per_atom": 0, "magnetic_order": "antiferromagnetic"}, "notes_on_the_results": {"notes": ["In this calculation it is an insulator.", "All of one atom's couplings add up to: Fe1 +401, Fe2 +288 meV. In such a sum each counts as positive where it favours this order. The model fades them out between 7 and 14 Å, and each sum is of the faded ones, though the chief couplings are given whole. In the model, parallel spins lie 338 meV per spin above this order, with the structure held.", "In the model this order is stable against every small turn, so no spiral, canting or other order lies lower."]}, "run_times": {"this_property": ["r²SCAN single point (24 atoms, 54 k-points, spin-polarised, light settings): 6 s on 16 vCPUs (AMD EPYC).", "r²SCAN single point with exchange couplings (24 atoms, 108 k-points, spin-polarised): 20 min on 16 vCPUs (AMD EPYC).", "UppASD, classical Heisenberg Monte Carlo temperature scan with the model's ground state and spin waves (8 spins and 1,152 couplings per cell, supercells of some thousands of spins): 27 s on 16 vCPUs (AMD EPYC).", "Together these used 5.4 vCPU-hours."]}}